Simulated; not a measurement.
{"formula": "BaPdBi2", "space_group": "Cmmm", "property": "plasma frequency and Fermi velocity", "method": {"name": "r²SCAN+rVV10", "program": "The DFT code and BoltzTraP2 26.3.1", "known_error": "In our tests on 28 metals, its plasma frequencies missed the measured ones by 13% in the median and were mostly too high, most of all in the magnets Fe and FeSn, at 1.7 and 2.6 times the measured."}, "notes": ["BoltzTraP2 interpolated the bands from 1793 irreducible k-points. The sums over the Fermi surface are at 300 K, without spin–orbit coupling. The plasma frequency is Drude's, unscreened. All electrons are taken to have one mean free path λ, which isn't calculated. Correlations that make electrons heavier are left out."], "values": {"plasma_frequency_eV": 2.46, "rms_fermi_velocity_1e5_m_per_s": 6.7, "resistivity_times_mean_free_path_1e-16_ohm_m2": 59.0, "lowest_plasma_frequency_eV": 2.41, "highest_plasma_frequency_eV": 2.49, "resistivity_times_mean_free_path_along_best_axis_1e-16_ohm_m2": 56.0, "resistivity_times_mean_free_path_along_worst_axis_1e-16_ohm_m2": 60.7}, "structure": {"cell": {"a": 6.239, "b": 8.741, "c": 4.485}, "sites": [["Ba", "2a", 0, 0, 0], ["Pd", "2b", 0.5, 0, 0], ["Bi", "4j", 0, 0.311, 0.5]], "relaxed_in": "r²SCAN+rVV10", "starting_structure": "a calculated one from the Alexandria database"}, "ground_state": {"method": "r²SCAN+rVV10", "program": "dft", "energy_above_hull_meV_per_atom": 49, "magnetic_order": "none"}, "notes_on_the_results": {"notes": ["The plasma frequency is 2.49 eV along c, 2.47 along a and 2.41 along b, with a root mean square of 2.46. On their own k-mesh, these sums have 0.16 states per eV and atom at the Fermi level.", "The resistivity times λ is 56.0 × 10⁻¹⁶ Ω m² along a, 60.6 along c and 60.7 along b, with a harmonic mean of 59.0.", "The remaining notes are on the crystal's structure and ground state.", "The crystal lies 49 meV per atom above another structure of this formula, one built by analogy with a form of BaPdSb₂, in space group Cmcm."]}, "run_times": {"this_property": ["r²SCAN+rVV10 single point with band energies (4 atoms, 420 k-points, bands at 115 k-points): 24 s on 4 vCPUs (Intel Xeon).", "r²SCAN+rVV10 single point with band energies, 6 runs (4 atoms, 420 k-points): from 7 s (bands at 283 k-points) to 20 s (bands at 1,793 k-points) on 16 vCPUs, summing to 68 s.", "BoltzTraP2, band interpolation and Boltzmann transport, 4 runs (4 atoms, 3 bands): from 5 s (115 irreducible k-points) to 17 s (1,793 irreducible k-points) on 4 vCPUs (Intel Xeon), summing to 35 s.", "Together these used 22 vCPU-minutes."]}}